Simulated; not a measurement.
{"film": "amorphous InGaZnO₄ of low density (4.75 g/cm³)", "defect": "an oxygen vacancy", "method": "Plane-wave PAW DFT in VASP 6.6.1, with the potentials In_d, Ga_d_GW, Zn, O and H, at 450 eV, in a periodic amorphous cell of about 72 metal atoms, made self-consistent at the one k-point (¼, ¼, ¼). Each run begins with a rough one in PBEsol, which in a charged cell gives a BRMIX warning, as it starts from neutral atoms. Every run is a single point at a structure that r²SCAN relaxed in our DFT code, in a cell that a learned potential had quenched. A defect's structure is a minimum from a search about one site. It needn't be the lowest there, nor its charge the stable one. The cell has one defect for about 100 O, and a uniform background cancels any charge. Its O are matched to the perfect film's by the least movement, which also names any vacant site, and a distance from the defect is from the nearest of that site and its H. r²SCAN and LAK are meta-GGAs, and HSE06 is a screened hybrid. A quadrupole coupling, as NMR sees it, is C_Q = eQV_zz/h, where V_zz is the largest principal value in size of the electric field gradient at the nucleus, with the atoms at rest and no spin. η is that tensor's asymmetry, from 0 to 1, and near 1 the sign of C_Q means little. Q is 2.85783 for ²H, −25.58 for ¹⁷O, 772 for ¹¹⁵In, 107 for ⁷¹Ga and 122 for ⁶⁷Zn, in mb (Pyykkö, Mol. Phys. 116, 1328, 2018), the last good to 8%. The cores are frozen, so their polarisation is left out. The atoms described are any H, any hydroxyl's O, the nearest metal to any H on metal and, where electrons are trapped, the nearby metal or pair of metals whose spheres gain most s electrons in r²SCAN. Beside an H, those must also match the metals that hold the electrons in our DFT code. If that leaves no O or no metal, the most changed one is added, which is that within 4 Å whose 1s level the defect moves most, up or down. In, Ga and Zn count as bonded to O within 2.65, 2.35 and 2.5 Å, and to H within 2.45, 2.2 and 2.25, and H to O within 1.3.", "film's_making": "The film is modelled by 8 cubic, periodic and stoichiometric cells of 168 atoms, with no surface and no hydrogen of their own. A learned potential cooled each from a melt, at 10 K/ps from 1,900 to 700 K, in a swollen box that it then released, which left it less dense, with wider voids. r²SCAN relaxed the cells to zero pressure, though a cube keeps a shear stress of about 1 GPa, and aged them: it put a vacancy (neutral, and +2) or a proton at each O, or a hydride beside each metal atom, relaxed, undid that and relaxed again, and kept any form that was over 0.04 eV lower with no O–O or metal–metal bond. A wider search can still find lower ones. A sputtered or ALD film isn't made so, and its structure may differ.", "known_errors": "Against PySCF's r²SCAN with all electrons in 11 small molecules, the gradients at In, Ga and Zn were on average 10 to 12% too small with the usual potentials, and 2 to 4% with semicore ones, which free the next s and p shells. With either they were about 4% too small at O, and 3% too large at H. In four cells of amorphous InGaZnO₄, semicore potentials raised In's by 10%, Ga's by 9% and Zn's by 4%. No value here is corrected for that. In five defects' cells with the usual potentials, a cutoff of 600 eV or four k-points moved an element's in r²SCAN by under 1% on average. No larger cell was tried, and no second code has repeated a film.", "lab_check": "Against seven measured couplings of Zn, Ga and O in crystalline oxides and hydroxides, r²SCAN's median miss was 20%, which misses our bar of 15%, LAK's 20% and HSE06's 18%. r²SCAN's were 20 to 26% too small at three Ga, 43% at the one Zn, and up to 17% too large at three O. With semicore potentials, which we tried afterwards, its median miss was 18%. We found none at In or H, or in a film.", "series": "Quadrupole couplings: oxygen vacancies in amorphous InGaZnO₄ of low density (4.75 g/cm³)", "cell": {"name": "cell 4, site 149", "atoms_with_no_defect": "In24 Ga24 Zn24 O96", "side_Å": 13.71, "film's_density_g/cm³": 4.75}, "charge": "+2", "metals_about_the_vacant_site_in_the_perfect_film": "InGaZn", "atoms_within_4_Å_of_the_defect_or_described_below,_by_their_numbers_in_this_cell,_xyz_in_Å": "the vacant site: 0.00 0.00 0.00; Zn 61: -1.06 1.03 0.76; O 142: -1.04 0.78 -1.12; In 17: 1.69 -0.80 1.33; Ga 35: -0.69 -0.70 -2.08; O 114: 0.28 0.56 2.26; O 152: 0.36 -2.51 1.02; O 111: 1.07 -1.11 -2.26; O 133: -2.33 -0.13 1.88; Ga 41: 2.74 -0.72 -1.64; O 107: -1.90 -2.08 -1.67; O 104: 2.85 -1.88 -0.14; O 143: -1.40 2.53 1.98; Zn 57: -1.03 -3.36 -0.25; Ga 44: -1.19 0.02 3.34; Zn 70: -1.59 2.20 -2.43; O 126: 3.50 0.86 -1.02; O 119: 3.14 0.55 1.98", "about_this_form": ["A wider search in r²SCAN has since found a lower form at this site and charge."], "nuclei": [{"nucleus": "¹⁷O of atom 142", "is": "the most changed O within 4 Å", "neighbours_(and_how_many_O_each_metal_has)": "Ga at 1.80 Å (4 O), Zn at 1.90 Å (4 O), Zn at 2.01 Å (4 O)", "from_the_defect_Å": 1.72, "in_the_perfect_film": "Ga at 1.79 Å (4 O), Zn at 1.90 Å (4 O), Zn at 1.92 Å (4 O)", "moved_from_there_Å": 1.64, "in_the_perfect_film_in_r²SCAN": {"C_Q_MHz": -4.74, "η": 0.79}, "C_Q_MHz": {"r²SCAN": 5.48, "LAK": 4.97, "HSE06": 5.68}, "η": {"r²SCAN": 0.69, "LAK": 0.73, "HSE06": 0.69}}, {"nucleus": "⁶⁷Zn of atom 70", "is": "the most changed metal within 4 Å", "neighbours": "O at 1.89, 1.95, 2.00 and 2.01 Å; nearest metal Zn at 2.97 Å", "from_the_defect_Å": 3.65, "in_the_perfect_film": "O at 1.90, 1.91, 1.97 and 1.98 Å; nearest metal Zn at 2.91 Å", "moved_from_there_Å": 0.63, "in_the_perfect_film_in_r²SCAN": {"C_Q_MHz": -5.7, "η": 0.81}, "C_Q_MHz": {"r²SCAN": -14.7, "LAK": -15.0, "HSE06": -15.3}, "η": {"r²SCAN": 0.65, "LAK": 0.65, "HSE06": 0.59}}], "other_atoms_within_4_Å": {"columns": "the atom (and its neighbours), its distance from the defect in Å, C_Q in MHz in the perfect film in r²SCAN, the same here in r²SCAN, LAK and HSE06, and η here in r²SCAN", "rows": ["Zn 61 (4 O) 1.66 35.1 -24.4 -24.7 -25.9 0.44", "In 17 (5 O) 2.29 -175 295 290 315 0.39", "Ga 35 (4 O) 2.30 -20.6 23.9 23.9 24.7 0.34", "O 114 (In2GaZn) 2.34 -2.27 -4.33 -4.22 -4.46 0.31", "O 152 (In2Zn2) 2.73 2.39 2.73 2.48 2.94 0.30", "O 111 (Ga2Zn) 2.73 5.39 -5.12 -4.76 -5.36 0.93", "O 133 (Ga2Zn) 3.00 4.11 3.91 3.67 4.06 0.40", "Ga 41 (4 O) 3.27 19.4 21.5 21.3 22.2 0.52", "O 107 (In2GaZn) 3.27 3.15 2.54 2.45 2.63 0.94", "O 104 (In2GaZn) 3.42 2.88 3.08 2.84 3.27 0.46", "O 143 (In2Zn) 3.50 5.38 -5.46 -4.98 -5.77 0.88", "Zn 57 (4 O) 3.52 -31.1 -31.5 -31.5 -33.1 0.49", "Ga 44 (4 O) 3.54 14.2 -12.4 -12.3 -12.9 0.67", "O 126 (InGaZn) 3.74 4.88 4.67 4.28 4.80 0.52", "O 119 (In2Zn) 3.76 5.00 5.65 5.13 5.91 0.37"]}, "run_times": ["r²SCAN ground state, with core levels and field gradients, in VASP, 2 runs (167 to 168 atoms): 566 to 1,034 s each on 16 vCPUs (Intel Xeon).", "LAK ground state, with core levels and field gradients, in VASP (167 atoms): 1,160 s on 16 vCPUs (Intel Xeon).", "HSE06 ground state, with core levels and field gradients, in VASP (167 atoms): 3,231 s on 16 vCPUs (AMD EPYC)."]}